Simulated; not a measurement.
{"formula": "HfCo4Ru", "space_group": "F-43m", "property": "plasma frequency and Fermi velocity", "method": {"name": "r²SCAN", "program": "The DFT code and BoltzTraP2 26.3.1", "known_error": "In our tests on 28 metals, its plasma frequencies missed the measured ones by 13% in the median and were mostly too high, most of all in the magnets Fe and FeSn, at 1.7 and 2.6 times the measured."}, "notes": ["BoltzTraP2 interpolated the bands from 220 irreducible k-points. The sums over the Fermi surface are at 300 K, without spin–orbit coupling. The plasma frequency is Drude's, unscreened. All electrons are taken to have one mean free path λ, which isn't calculated. Correlations that make electrons heavier are left out.", "These are the figures of the magnetic order that is given, and can change much with that order.", "The remaining notes are on the crystal's structure and ground state.", "r²SCAN puts the magnetic metals Cr, Fe and Co too low in energy beside many of their compounds, so one that has been made can seem unstable, most of all where that element is among its competing phases.", "The magnetic orders were compared without spin–orbit coupling, which is strong on Ru, and can change which is lowest.", "r²SCAN can give a metal moments that are too large, or that the real one lacks, and can choose the wrong order."], "structure": {"cell": {"a": 6.744}, "sites": [["Hf", "4a", 0, 0, 0], ["Co", "16e", 0.6257, 0.6257, 0.6257], ["Ru", "4c", 0.25, 0.25, 0.25]], "relaxed_in": "r²SCAN", "starting_structure": "a calculated one from the Alexandria database"}, "values": {"plasma_frequency_eV": 3.25, "rms_fermi_velocity_1e5_m_per_s": 2.26, "resistivity_times_mean_free_path_1e-16_ohm_m2": 13.3, "spin_polarisation_of_current_percent": 45}, "ground_state": {"method": "r²SCAN", "program": "dft", "energy_above_hull_meV_per_atom": 102, "magnetic_order": "ferromagnetic"}, "notes_on_the_results": {"notes": ["The mean plasma frequency is 2.77 eV for the majority spin and 1.70 eV for the minority spin, which add in squares. In these sums the two spins have 0.25 and 0.76 states per eV and atom, with root-mean-square velocities of 3.88 and 1.36 × 10⁵ m/s. With one relaxation time, the current's spin polarisation is 45%, in favour of the majority spin."]}, "run_times": {"this_property": ["r²SCAN single point with band energies, 2 runs (6 atoms, 11×11×11 k-mesh, spin-polarised): 33 s (bands at 104 k-points) and 50 s (bands at 45 k-points) on 4 vCPUs (Intel Xeon).", "r²SCAN single point with band energies, 3 runs (6 atoms, 11×11×11 k-mesh, spin-polarised): from 15 s to 46 s (both of those: bands at 320 k-points) on 16 vCPUs, summing to 91 s.", "BoltzTraP2, band interpolation and Boltzmann transport, 3 runs (6 atoms, 12 bands): from 13 s (104 irreducible k-points) to 17 s (220 irreducible k-points) on 4 vCPUs (AMD EPYC), summing to 45 s.", "Together these used 33 vCPU-minutes."]}}